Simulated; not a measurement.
{"formula": "TiO2", "space_group": "Pbcn", "property": "large polarons", "method": {"name": "r²SCAN, by Fröhlich's model and Feynman's solution of it, from the band masses, the Born charges and the vibrations at Γ", "program": "dft", "known_error": "In our tests on six simple semiconductors and halides, the electrons' coupling lay within 20% of the value that follows from measurements in five (listed by Devreese, arXiv:cond-mat/0004497) and was half of it in CuCl (whose measured phonon we took from memory), and holes, edges of d or f bands and compounds of Pb, Bi or Po weren't tested."}, "notes": ["Masses are in electron masses, at the polar phonons' energy from each band edge, and α is the Fröhlich coupling. The model leaves out short-range forces, which can trap a carrier whatever its α.", "Here k is in the reciprocal vectors of the cell that is given.", "The remaining notes are on the crystal's structure and ground state.", "A real form can lie above another if it is made at high pressure or temperature. DFT can also misrank two forms, as r²SCAN puts rutile above anatase, and hcp Co above bcc.", "In a wide-gap oxide of Ti, V, Nb, Ta, Mo or W, the gap in r²SCAN is typically 0 to 15% below the measured edge of absorption, by our tests."], "caution": "Some of these results are doubtful; see the notes after them.", "values": {"electron_frohlich_coupling": null, "electron_polaron_binding_meV": null, "electron_polaron_mass_m_e": null, "hole_frohlich_coupling": 2.44, "hole_polaron_binding_meV": 238, "hole_polaron_mass_m_e": 3.2, "mean_longitudinal_polar_phonon_meV": 94}, "structure": {"cell": {"a": 4.545, "b": 5.514, "c": 4.894}, "sites": [["Ti", "4c", 0, 0.1757, 0.25], ["O", "8d", 0.2289, 0.1182, 0.5809]], "relaxed_in": "r²SCAN", "starting_structure": "a measured one from the Crystallography Open Database"}, "ground_state": {"method": "r²SCAN", "program": "dft", "energy_above_hull_meV_per_atom": 8, "magnetic_order": "none"}, "notes_on_the_results": {"notes": ["ε∞ is 6.69 and ε₀ is 64.8, and 1/ε∞ − 1/ε₀, as a mean over directions, is 0.133. The longitudinal polar modes that screen most lie between 84 and 104 meV.", "Electrons, at the zone-boundary point k = (0, 0, 0.5): the conductivity mass is 2.3, and α uses ⟨√m⟩² = 2.5, over 2 bands. Summed over the polar modes, α is 2.56, and with a mean phonon of 94 meV the length √(ħ/2mω) is 4.0 Å. The polaron is bound by 250 meV, and its mass is 4.0. The bands' mixing, which is left out, would make the polaron heavier. By direction and band, the masses run from about 1.7 to 6.5 or more, so one mass stands for them only roughly. So heavy a carrier, with so short a length, may really be a small polaron, which this model doesn't describe. None of these numbers for the electrons counts as a value, since in r²SCAN another valley, or a flat stretch of the band, lies within 0.05 eV of their edge, and the model leaves that out.", "Holes, at Γ: the conductivity mass is 1.8, and α uses ⟨√m⟩² = 2.3, over 2 bands. Summed over the polar modes, α is 2.44, and with a mean phonon of 94 meV the length √(ħ/2mω) is 4.2 Å. The polaron is bound by 238 meV, and its mass is 3.2. With the band's anisotropy, the coupling is taken to add to the polaron's mass as α = 2.71 would in a round band. The bands' mixing, which is left out, would make the polaron heavier. By direction and band, the masses run from about 0.64 to 4.5 or more, so one mass stands for them only roughly. So heavy a carrier, with so short a length, may really be a small polaron, which this model doesn't describe.", "The remaining notes are on the crystal's structure and ground state.", "The crystal lies 8 meV per atom above another structure of this formula, a measured one (COD 7206075) in space group I4_1/amd."]}, "run_times": {"this_property": ["r²SCAN DFPT Γ-point phonons, permittivity and Born charges with their ground state (12 atoms, 72 k-points, 288-point k-mesh for the field's response in a reduced basis): 3.2 min on 4 vCPUs (AMD EPYC 9R45).", "r²SCAN single point with band energies, 5 runs (12 atoms, 72 k-points): from 2 s (bands at 10 k-points) to 4 s (bands at 56 k-points) on 4 vCPUs (AMD EPYC), summing to 16 s.", "Together these used 14 vCPU-minutes."]}}